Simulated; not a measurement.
{"formula": "Bi2MgS4", "space_group": "C2/m", "property": "dielectric response", "method": {"name": "r²SCAN perturbation theory, at 0 K", "program": "dft", "known_error": "In our tests of r²SCAN on salts of Pb or Bi, without spin–orbit coupling, no electronic permittivity under 10 was compared with a measurement."}, "notes": ["The indices and the reflectance, at normal incidence, hold well below the gap and above the vibrations, and the polarisability is by Clausius and Mossotti's relation. A single permittivity is a mean over directions, and the single index and the reflectance follow from the mean electronic permittivity. The principal indices are listed lowest first, and the birefringence is their spread.", "Tensors have x along a and y in the plane of a and b, and a Born tensor is that of the atom at its site's listed position, with a row for each direction of the field. An element's sites are numbered in the structure's order.", "The listed frequencies are harmonic, at Γ and transverse, with each degenerate set given once. Stability away from Γ wasn't calculated.", "The remaining notes are on the crystal's structure and ground state.", "Without spin–orbit coupling, the gap in r²SCAN of a compound of Pb, Bi or Po can be far wider than the real one, as it is in PbTe and Bi₂Te₃.", "With spin–orbit coupling a gap in r²SCAN is usually too narrow, so it needn't be nearer the real one than the gap without."], "caution": "Some of these results are doubtful; see the notes after them.", "structure": {"cell": {"a": 12.774, "b": 3.919, "c": 15.033, "beta": 114.83}, "sites": [["Bi", "4i", 0.222, 0, 0.37], ["Bi", "4i", 0.3532, 0, 0.1367], ["Mg", "2a", 0, 0, 0], ["Mg", "2c", 0, 0, 0.5], ["S", "4i", 0.0099, 0, 0.1717], ["S", "4i", 0.1659, 0, 0.6766], ["S", "4i", 0.3441, 0, 0.9605], ["S", "4i", 0.3936, 0, 0.5476]], "relaxed_in": "r²SCAN", "starting_structure": "a calculated one from the Open Quantum Materials Database"}, "values": {"static_permittivity": null, "electronic_permittivity": 8.25, "ionic_permittivity": null, "refractive_index": 2.87, "principal_refractive_indices": [2.724, 2.798, 3.08], "birefringence": 0.356, "reflectance_below_the_gap": 0.234, "electronic_polarisability_Å3_per_formula_unit": 28.8, "static_permittivity_tensor": null, "electronic_permittivity_tensor": [[7.46, 0, 0.13], [0, 9.49, 0], [0.13, 0, 7.78]], "born_charges_e": [{"site": "Bi1", "mean": 4.4, "tensor": [[3.37, 0, 0.53], [0, 5.44, 0], [-0.26, 0, 4.38]]}, {"site": "Bi2", "mean": 4.26, "tensor": [[3.24, 0, -0.15], [0, 5.75, 0], [0.63, 0, 3.79]]}, {"site": "Mg1", "mean": 2.51, "tensor": [[3.38, 0, -0.56], [0, 2.65, 0], [-0.55, 0, 1.51]]}, {"site": "Mg2", "mean": 2.57, "tensor": [[3.5, 0, 0.39], [0, 2.73, 0], [0.46, 0, 1.49]]}, {"site": "S1", "mean": -2.77, "tensor": [[-2.46, 0, -0.69], [0, -3.52, 0], [-1.15, 0, -2.31]]}, {"site": "S2", "mean": -2.78, "tensor": [[-2.22, 0, 0.59], [0, -4.14, 0], [0.91, 0, -2.0]]}, {"site": "S3", "mean": -2.71, "tensor": [[-2.58, 0, -0.22], [0, -3.01, 0], [-0.32, 0, -2.54]]}, {"site": "S4", "mean": -2.94, "tensor": [[-2.79, 0, 0.02], [0, -3.22, 0], [0.24, 0, -2.82]]}], "infrared_active_frequencies_cm-1": [9, 35, 50, 96, 98, 108, 120, 171, 183, 189, 191, 211, 217, 229, 238, 242, 252, 267, 287, 304, 334], "permittivity_that_each_adds": null, "other_optical_frequencies_cm-1": [33, 47, 55, 74, 81, 90, 156, 157, 182, 185, 216, 223, 230, 253, 261, 265, 276, 292], "highest_polar_longitudinal_frequency_cm-1": 347}, "ground_state": {"method": "r²SCAN", "program": "dft", "energy_above_hull_meV_per_atom": 0, "magnetic_order": "none"}, "notes_on_the_results": {"notes": ["The static permittivity is too unsure to count as a result. A polar vibration, at 9 cm⁻¹, is too near zero to tell whether the crystal would distort, since for such a vibration a real frequency under 20 cm⁻¹ can't be told from an imaginary one. As calculated, the static permittivity would be 106 along b, and from 21.8 to 23.5 in the plane of a and c, with a mean of 50.3. The polar vibrations' mean frequency, weighted by what each adds and taken over inverse squares, is only roughly 13 cm⁻¹.", "The lowest optical vibration's kinetic energy is 75% Bi and 21% S, and the highest one's 51% Mg and 46% S.", "The structure's symmetry forbids piezoelectricity."]}, "run_times": {"this_property": ["r²SCAN DFPT Γ-point phonons, permittivity and Born charges with their ground state (14 atoms, 54 k-points, further k-points of its own for the field's response): 65 s on 16 vCPUs (AMD EPYC).", "r²SCAN DFPT Γ-point phonons with their ground state (14 atoms, 225 k-points): 88 s on 16 vCPUs (AMD EPYC).", "Together these used 41 vCPU-minutes."]}}